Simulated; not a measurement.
{"formula": "LaY3Mn4Si4", "space_group": "P4mm", "property": "plasma frequency and Fermi velocity", "method": {"name": "r²SCAN", "program": "The DFT code and BoltzTraP2 26.3.1", "known_error": "In our tests on 28 metals, its plasma frequencies missed the measured ones by 13% in the median and were mostly too high, most of all in the magnets Fe and FeSn, at 1.7 and 2.6 times the measured."}, "notes": ["BoltzTraP2 interpolated the bands from 338 irreducible k-points. The sums over the Fermi surface are at 300 K, without spin–orbit coupling. The plasma frequency is Drude's, unscreened. All electrons are taken to have one mean free path λ, which isn't calculated. Correlations that make electrons heavier are left out.", "These are the figures of the magnetic order that is given, and can change much with that order.", "The remaining notes are on the crystal's structure and ground state.", "r²SCAN can give a metal moments that are too large, or that the real one lacks, and can choose the wrong order.", "r²SCAN's large moments on Mn made several metals' volumes over 5% too large in our tests."], "structure": {"cell": {"a": 4.068, "c": 14.543}, "sites": [["La", "1a", 0, 0, 0], ["Y", "1a", 0, 0, 0.5024], ["Y", "1b", 0.5, 0.5, 0.1668], ["Y", "1b", 0.5, 0.5, 0.6537], ["Mn", "2c", 0.5, 0, 0.334], ["Mn", "2c", 0.5, 0, 0.822], ["Si", "1a", 0, 0, 0.2278], ["Si", "1a", 0, 0, 0.7149], ["Si", "1b", 0.5, 0.5, 0.4417], ["Si", "1b", 0.5, 0.5, 0.9258]], "relaxed_in": "r²SCAN", "starting_structure": "a calculated one from the Materials Project"}, "values": {"plasma_frequency_eV": 1.12, "rms_fermi_velocity_1e5_m_per_s": 1.55, "resistivity_times_mean_free_path_1e-16_ohm_m2": 77.8, "lowest_plasma_frequency_eV": 0.53, "highest_plasma_frequency_eV": 1.32, "resistivity_times_mean_free_path_along_best_axis_1e-16_ohm_m2": 55.9, "resistivity_times_mean_free_path_along_worst_axis_1e-16_ohm_m2": 360}, "ground_state": {"method": "r²SCAN", "program": "dft", "energy_above_hull_meV_per_atom": 12, "magnetic_order": "antiferromagnetic"}, "notes_on_the_results": {"notes": ["The plasma frequency is 1.32 eV in the ab plane and 0.53 along c, with a root mean square of 1.12. On their own k-mesh, these sums have 0.40 states per eV and atom at the Fermi level.", "The resistivity times λ is 55.9 × 10⁻¹⁶ Ω m² in the ab plane and 360 along c, with a harmonic mean of 77.8."]}, "run_times": {"this_property": ["r²SCAN single point with band energies, 7 runs (24 atoms, 196 k-points, spin-polarised): from 46 s (bands at 28 k-points) to 5.3 min (bands at 320 k-points) on 16 vCPUs (AMD EPYC), summing to 24 min.", "BoltzTraP2, band interpolation and Boltzmann transport, 4 runs (24 atoms, 28 bands): from 3 s (70 irreducible k-points) to 7 s (338 irreducible k-points) on 4 vCPUs (AMD EPYC), summing to 19 s.", "Together these used 6.4 vCPU-hours."]}}